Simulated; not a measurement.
{"formula": "KGdBeSe3", "space_group": "Cmcm", "property": "relaxed structure and formation energy", "method": {"name": "r²SCAN+rVV10", "program": "dft"}, "notes": ["A learned potential took the relaxation's first steps, and DFT finished it. No distortion of lower symmetry was looked for, except any that an order of spins or orbitals brings, so the crystal may be unstable against one.", "The hull is built from a list of measured and predicted phases of these elements, in the same method. Most of those were relaxed by a learned potential and then loosely by DFT, which in a few left the potential's cell as it was.", "A label such as Se1 counts that element's sites, in the structure's order.", "The formation energy is relative to bcc K, ferromagnetic hcp Gd, hcp Be and trigonal Se.", "Our list of phases has no other structure of this formula, so none was compared.", "Its gap is called direct or indirect in the zone of the magnetic cell, which is twice as large as the crystal's primitive cell and folds its bands.", "The gap in r²SCAN+rVV10 is typically 20 to 30% too narrow, by our tests.", "r²SCAN+rVV10 can choose the wrong magnetic order, or give one to a crystal that really has none."], "structure": {"cell": {"a": 4.033, "b": 14.273, "c": 10.896}, "sites": [["K", "4c", 0, 0.2587, 0.25], ["Gd", "4a", 0, 0, 0], ["Be", "4c", 0, 0.542, 0.25], ["Se", "4c", 0, 0.9426, 0.25], ["Se", "8f", 0, 0.3723, 0.5799]], "relaxed_in": "r²SCAN+rVV10", "before_relaxation": {"source": "a calculated one from the Open Quantum Materials Database", "space_group": "Cmcm", "cell": {"a": 4.047, "b": 14.87, "c": 10.999}, "sites": [["K", "4c", 0, 0.2539, 0.25], ["Gd", "4a", 0, 0, 0], ["Be", "4c", 0, 0.5376, 0.25], ["Se", "4c", 0, 0.9422, 0.25], ["Se", "8f", 0, 0.3776, 0.582]]}}, "values": {"formation_energy_eV_per_atom": -1.601, "energy_above_hull_meV_per_atom": 62, "cohesive_energy_eV_per_atom": 4.47, "band_gap_eV": 2.46, "gap_is_direct": false, "least_direct_gap_eV": 2.59, "density_g_per_cm3": 4.68, "volume_Å3_per_atom": 26.14, "magnetic_order": "antiferromagnetic", "kind_of_order_is_decided_in_this_method": true, "net_moment_μB_per_formula_unit": 0.0, "dimensions_of_bonding": 3, "is_polar": false, "nearest_neighbours_Å": {"Be–Se": 2.22, "Gd–Se": 2.84, "K–Se": 3.31}, "neighbours": {"K": "8 Se (2 at 3.31, 4 at 3.32 and 2 at 3.94 Å) and 2 Be at 3.69 Å [1 more Se at 4.51 Å]", "Gd": "6 Se (2 at 2.84 and 4 at 2.85 Å) [GdSe₆ octahedron, angles 84 to 96°]", "Be": "4 Se (2 at 2.22 and 2 at 2.47 Å) [BeSe₄ tetrahedron, uneven bonds]", "Se1": "2 Be at 2.47 Å (110° apart), 2 Gd at 2.84 Å and 2 K at 3.31 Å", "Se2": "1 Be at 2.22 Å, 2 Gd at 2.85 Å and 3 K (2 at 3.32 and 1 at 3.94 Å)"}, "shortest_distances_of_other_pairs_Å": {"Gd–Be": 3.44}, "lowest_mixture_of_other_formulas": [{"formula": "KGdSe2", "space_group": "R-3m", "share_of_atoms": 0.667, "formation_energy_eV_per_atom": -2.023, "structure_is_by_analogy": true}, {"formula": "BeSe", "space_group": "F-43m", "share_of_atoms": 0.333, "formation_energy_eV_per_atom": -0.943, "structure_is_from": "the Materials Project"}], "energy_above_that_mixture_meV_per_atom": 62}, "notes_on_the_results": {"notes": ["Through its 6 Se, Gd shares edges with 2 Gd and 4 Be, and corners with 2 Gd (Gd–Se–Gd 147°). Through its 4 Se, Be shares edges with 4 Gd, and corners with 2 Be (Be–Se–Be 110°). That count leaves out K."], "on_the_method": {"known_error": "On compounds with a large volume per atom in our tests, it missed measured formation enthalpies by 0.06 eV per atom and volumes by 1.7% on average. Its competing phases and elements may have used any of our builds. Put on one zero, their energies agreed within 0.13 meV per atom in nine of ten, but about one magnetic run in fifty ended in another state."}}, "run_times": {"relaxation_and_ground_state": ["The learned potential PET-OMat, first guess at the structure, which DFT may not use (12 atoms): 7 s on 4 vCPUs (Intel Xeon).", "r²SCAN+rVV10 single point, 10 runs (spin-polarised): from 11 s (12 atoms, 24 k-points, light settings) to 53 s (12 atoms, 48 k-points) on 4 vCPUs, summing to 4.6 min.", "r²SCAN+rVV10 single point, 5 runs (spin-polarised): from 7 s (24 atoms, 12 k-points, light settings) to 39 s (24 atoms, 72 k-points) on 16 vCPUs, summing to 88 s.", "r²SCAN+rVV10 relaxation (12 atoms, 48 k-points, spin-polarised, 6 steps): 16 s on 16 vCPUs (Intel Xeon).", "r²SCAN+rVV10 single point with band energies, 2 runs (24 atoms, 72 k-points, spin-polarised): 76 s (bands at 20 k-points) and 2.1 min (bands at 68 k-points) on 16 vCPUs (Intel Xeon).", "Together these used 1.7 vCPU-hours."]}}